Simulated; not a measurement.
{"formula": "MgHg2Te3", "space_group": "Cc", "property": "point defect", "of": {"defect": "Hg vacancy", "site": ["Hg", "4a", 0.0017, 0.4171, 1.0021]}, "method": {"name": "HSE06 supercell at one k-point, with the atoms held where r²SCAN+rVV10 left them after a search in PBEsol, and corrected for its size", "program": "VASP 6.6.1, with our DFT code for the band gap and the permittivities, and pydefect 0.10.1 for the correction"}, "notes": ["The remaining notes are on the crystal's structure and ground state.", "The ground state's two gaps alone don't show whether spin–orbit coupling has inverted the bands.", "Without spin–orbit coupling, a narrow gap in r²SCAN+rVV10 of a compound of Sb, Te, Hg or Tl can be too wide as well as too narrow.", "With spin–orbit coupling a gap in r²SCAN+rVV10 is usually too narrow, unless the bands are inverted, so it needn't be nearer the real one than the gap without."], "caution": "Some of these results are doubtful; see the notes after them.", "values": {"host_band_gap_eV": 1.05, "stable_charges": [2, 0, -2], "further_charges_may_be_stable": true, "transition_levels": [{"charges": "+2/0", "above_valence_band_eV": 0.19, "below_conduction_band_eV": 0.87}, {"charges": "0/-2", "above_valence_band_eV": 0.47, "below_conduction_band_eV": 0.58}]}, "structure": {"cell": {"a": 7.952, "b": 13.764, "c": 7.976, "beta": 109.63}, "sites": [["Mg", "4a", 0, 0.0832, 0], ["Hg", "4a", 0.0017, 0.4171, 1.0021], ["Hg", "4a", 0.0029, 0.2491, 0.504], ["Te", "4a", 0.3723, 0.0841, 0.1258], ["Te", "4a", 0.3799, 0.252, 0.6274], ["Te", "4a", 0.3798, 0.4196, 0.1303]], "relaxed_in": "r²SCAN+rVV10", "starting_structure": "a calculated one from the Open Quantum Materials Database"}, "ground_state": {"method": "r²SCAN+rVV10", "program": "our DFT code", "energy_above_hull_meV_per_atom": 13, "magnetic_order": "none"}, "notes_on_the_results": {"notes": ["Charges from +2 to −2 were calculated, in a supercell of 48 atoms whose images lie 12.2 Å apart. There, at one mean-value k-point, away from Γ, VASP relaxed 30 defect structures with PBEsol, and then, with r²SCAN+rVV10, the best at each charge that the defect held. A relaxation stops, often at its first step in the second functional, once it is predicted to gain under 4 meV more in the first or 8 meV in the second, and that gain is counted. One that runs out of steps may have up to 50 meV left. The size correction (after Kumagai and Oba) uses a static permittivity taken as 15.0 to 16.0 by axis. In our DFT code's perturbation theory with r²SCAN a polar vibration is too near zero in frequency to fix the permittivity, and that vibration is taken as real and very soft. Of two sites it is on the one that is lowest at a charge of −2, by 0.00 eV in PBEsol. Its other charges were started only there, and on another site its levels may differ.", "VASP then ran HSE06 on three of the defect's structures and on the perfect cell, with the atoms held. Those are the states that were stable in r²SCAN or might become so, and the hybrid hasn't tested any other charge. The valence-band top is the perfect cell's highest level, moved by r²SCAN's step from its k-point to the true top, and the gap of 1.1 eV is HSE06's by our DFT code. These values leave out spin–orbit coupling, which narrows the ground state's gap by 0.24 eV.", "As the Fermi level rises through the gap, the defect's charge goes from +2 to 0, then −2. (+2/0) lies 0.19 eV above the valence-band top and 0.87 eV below the conduction-band bottom. It takes more than one electron at once, and there the charge +1 lies at most 0.19 eV higher (which is what a free hole adds to the charge of 0), so the size of any negative U isn't known. (0/−2) lies 0.47 eV above the valence-band top and 0.58 eV below the conduction-band bottom. It takes more than one electron at once (negative U), and there the charge −1 lies 0.37 eV higher by a hydrogen-like estimate.", "Counting from the valence-band top, the study from r²SCAN+rVV10's energies, in the same gap, has (+2/0) at 0.02 eV; (0/−2) at 0.35 eV.", "At a charge of −2, its 4 nearest Te (at first 2.83 Å away) move about 0.35 Å inwards. At a charge of 0, one Te atom nearby moves 1.0 Å towards the site, and then has 1 Te at 2.83 Å, 1 Hg at 2.84 Å and 1 Mg at 2.85 Å, while one other Te atom moves 0.8 Å towards the site. At a charge of +2, one Te atom nearby moves 3.5 Å, into the empty site, and then has 3 Te at 2.90 to 2.97 Å.", "At a charge of 0 at least one starting structure didn't settle, or rearranged the whole cell, and is left out. At a charge of 0 or above, the vacancy's holes can bond the anions around it in many ways. So further starting structures brought those anions together, or moved one towards the empty site. The most promising new structures, if any, were also relaxed in r²SCAN+rVV10, and count where it finds them clearly lower. A still lower one isn't ruled out. That near the valence-band top, and at so high a charge, (+2/0) may not lie in the gap at all, given the error of the correction for the cell's size.", "At a charge of +2 it has in effect become Te on Hg's site beside a vacancy of Te. No barrier to that change was calculated, so a plain vacancy may persist, with other levels. Only the nearest neighbours are listed, so longer bonds may be left out."], "on_the_method": {"known_error": "This sort of defect wasn't checked systematically, but donors' levels deeper than 0.1 eV were 0.3 eV from measured ones on average, and anion vacancies' 0.5 eV."}}, "run_times": {"this_property": ["Our DFT code, r²SCAN single point, 2 runs (12 atoms): 11 s (3×3×3 k-mesh) and 1.9 min (96 k-points) on 4 vCPUs (AMD EPYC).", "Our DFT code, r²SCAN single point with band energies, 2 runs (12 atoms, 63 k-points): 37 s (bands at 5 k-points) and 87 s (bands at 84 k-points) on 4 vCPUs (Intel Xeon 6975P-C).", "Our DFT code, HSE06 single point with band energies (12 atoms, 36 k-points, bands at 1 k-point): 1.8 min on 32 vCPUs (AMD EPYC).", "Our DFT code, r²SCAN single point with band energies (12 atoms, 60 k-points, bands at 4 k-points): 30 s on 4 vCPUs (AMD EPYC).", "Our DFT code, r²SCAN DFPT Γ-point phonons, permittivity and Born charges with their ground state (12 atoms, 96 k-points, further k-points of its own for the field's response): 4.6 min on 16 vCPUs (AMD EPYC).", "pydefect, finite-size charge corrections, 21 runs: 2 to 3 s each on 4 vCPUs (AMD EPYC), summing to 47 s.", "Its runs, timed or not, include those on the perfect crystal, and the semilocal search for the defect's structures."]}}